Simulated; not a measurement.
{"formula": "Li2WO4", "space_group": "R-3", "property": "electronic permittivity and Born charges", "method": {"name": "HSE06 perturbation theory, with the ions held, on the structure from r²SCAN", "program": "dft", "known_error": "In our tests of HSE06 on 19 crystals without moments, the electronic permittivity was typically 2% from the measured one, and at worst 35% too low."}, "notes": ["The indices and the reflectance, at normal incidence, hold well below the gap and above the vibrations, and the polarisability is by Clausius and Mossotti's relation. A single permittivity is a mean over directions, and the single index and the reflectance follow from the mean electronic permittivity. The principal indices are listed lowest first, and the birefringence is their spread.", "Tensors have x along a and y in the plane of a and b, and a Born tensor is that of the atom at its site's listed position, with a row for each direction of the field. An element's sites are numbered in the structure's order.", "The structure's stability wasn't tested in HSE06.", "The values leave out spin–orbit coupling.", "The remaining notes are on the crystal's structure and ground state.", "In a wide-gap oxide of Ti, V, Nb, Ta, Mo or W, the gap in r²SCAN is typically 0 to 15% below the measured edge of absorption, by our tests."], "values": {"electronic_permittivity": 2.64, "refractive_index": 1.62, "principal_refractive_indices": [1.623, 1.623, 1.625], "birefringence": 0.002, "reflectance_below_the_gap": 0.056, "electronic_polarisability_Å3_per_formula_unit": 7.96, "electronic_permittivity_tensor": [[2.63, 0, 0], [0, 2.63, 0], [0, 0, 2.64]], "born_charges_e": [{"site": "Li1", "mean": 1.16, "tensor": [[1.04, 0.11, -0.26], [-0.03, 1.24, 0.06], [0.19, 0.2, 1.2]]}, {"site": "Li2", "mean": 1.15, "tensor": [[1.28, -0.09, 0.29], [0.1, 1.0, -0.06], [-0.2, -0.2, 1.17]]}, {"site": "W", "mean": 3.76, "tensor": [[3.82, 0.27, -0.1], [0.16, 3.75, 0.03], [0.04, 0.13, 3.71]]}, {"site": "O1", "mean": -1.49, "tensor": [[-1.64, 0.83, 0.05], [0.83, -2.03, 0.03], [-0.06, 0.08, -0.8]]}, {"site": "O2", "mean": -1.53, "tensor": [[-1.58, -0.09, -0.84], [-0.12, -0.85, -0.08], [-0.87, 0, -2.14]]}, {"site": "O3", "mean": -1.52, "tensor": [[-1.58, -0.01, 0.9], [0.07, -0.76, 0.06], [0.84, -0.1, -2.23]]}, {"site": "O4", "mean": -1.53, "tensor": [[-2.95, 0.14, -0.02], [0.17, -0.75, -0.03], [-0.01, 0.01, -0.9]]}]}, "measured": ["Measured: refractive index 1.658 (powder, at 589 nm, in the basal plane, grain immersion)."], "structure": {"cell": {"a": 14.336, "c": 9.553}, "sites": [["Li", "18f", 0.0191, 0.2112, 0.4135], ["Li", "18f", 0.0241, 0.2148, 0.085], ["W", "18f", 0.0202, 0.2157, 0.7493], ["O", "18f", 0.0008, 0.3287, 0.7477], ["O", "18f", 0.0913, 0.2166, 0.9034], ["O", "18f", 0.0884, 0.2143, 0.5942], ["O", "18f", 0.098, 0.2073, 0.2495]], "relaxed_in": "r²SCAN", "starting_structure": "a measured one from the Crystallography Open Database"}, "ground_state": {"method": "r²SCAN", "program": "dft", "energy_above_hull_meV_per_atom": 0, "magnetic_order": "none"}, "run_times": {"this_property": ["HSE06 single point (42 atoms, 4 k-points): 16 s on 16 vCPUs (AMD EPYC).", "HSE06 DFPT permittivity and Born charges with their ground state (42 atoms, 4 k-points, further k-points of its own for the field's response): 53 s on 16 vCPUs (AMD EPYC).", "Together these used 18 vCPU-minutes."]}}